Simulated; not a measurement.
{"formula": "Ru4Al3P", "space_group": "Pmmm", "property": "electric field gradients and quadrupole couplings", "method": {"name": "r²SCAN", "program": "dft", "known_error": "In our tests on 74 crystals, 83 quadrupole couplings of various elements lay typically 10% from the measured ones, and within 25% four times in five, though small ones can be far off."}, "notes": ["The gradients are for atoms at rest. Vzz is the tensor's principal value of largest size. A coupling is the size of eQVzz/h, for the isotope's tabulated quadrupole moment Q (Stone, IAEA, INDC(NDS)-0833, 2021). A site's number counts its element's sites in the structure's order."], "caution": "Some of these results are doubtful; see the notes after them.", "structure": {"cell": {"a": 2.952, "b": 4.203, "c": 8.33}, "sites": [["Ru", "1a", 0, 0, 0], ["Ru", "1c", 0, 0, 0.5], ["Ru", "2r", 0, 0.5, 0.2714], ["Al", "1f", 0.5, 0.5, 0], ["Al", "2s", 0.5, 0, 0.2433], ["P", "1h", 0.5, 0.5, 0.5]], "relaxed_in": "r²SCAN", "starting_structure": "a guess, made by putting other elements into another crystal's structure, and relaxing or resizing it with learned potentials"}, "values": {"sites": {"Ru1": {"Vzz_1e21_V_per_m2": -6.4, "asymmetry": 0.12, "isotope": "101Ru", "quadrupole_coupling_size_MHz": 71.2, "highest_NQR_line_MHz": 21.3}, "Ru2": {"Vzz_1e21_V_per_m2": -5.64, "asymmetry": 0.61, "isotope": "101Ru", "quadrupole_coupling_size_MHz": 62.7, "highest_NQR_line_MHz": 17.7}, "Ru3": {"Vzz_1e21_V_per_m2": -4.51, "asymmetry": 0.04, "isotope": "101Ru", "quadrupole_coupling_size_MHz": 50.2, "highest_NQR_line_MHz": 15.0}, "Al1": {"Vzz_1e21_V_per_m2": -1.24, "asymmetry": 0.69, "Vzz_axis": "along b", "isotope": "27Al", "quadrupole_coupling_size_MHz": 4.4, "highest_NQR_line_MHz": 1.22}, "Al2": {"Vzz_1e21_V_per_m2": -0.74, "asymmetry": 0.52, "Vzz_axis": "along a", "isotope": "27Al", "quadrupole_coupling_size_MHz": 2.63, "highest_NQR_line_MHz": 0.753}, "P": {"Vzz_1e21_V_per_m2": -3.08, "asymmetry": 0.76}}}, "ground_state": {"method": "r²SCAN", "program": "dft", "energy_above_hull_meV_per_atom": 10, "magnetic_order": "none"}, "notes_on_the_results": {"notes": ["By Löwdin's projections, Al1's p orbital along the axis of Vzz holds 0.72 electrons, and the two across it 0.71 each on average; Al2's p orbital along the axis of Vzz holds 0.74 electrons, and the two across it 0.70 each on average. These counts move charge from anions to cations, so they compare only between sites with like neighbours, and to about 0.03 electron. In our tests an imbalance of under 0.2 electron followed the gradient poorly.", "At Ru1, Ru2, Ru3 and P, a coarser mesh of k-points may change the gradient by up to a quarter, or by 0.04 × 10²¹ V/m² where it is small."]}, "run_times": {"this_property": ["r²SCAN single point with electric field gradients, 2 runs (8 atoms): 9 s (1,760 k-points) and 15 s (3,724 k-points) on 16 vCPUs (AMD EPYC).", "r²SCAN single point (8 atoms, 840 k-points): 24 s on 4 vCPUs (AMD EPYC).", "Together these used 8.0 vCPU-minutes."]}}